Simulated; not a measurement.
{"formula": "Mo3CrB4", "space_group": "Amm2", "property": "magnetic ordering temperature, exchange couplings and magnons", "method": {"name": "r²SCAN linear response, with a classical Monte Carlo", "program": "The DFT code and UppASD 6.0.2"}, "notes": ["The spins are turned slightly, with all the electrons free to relax, and the energy is mapped on E = −Σ J e·e over pairs of unit vectors, so a positive J favours parallel spins.", "The Curie–Weiss temperature is much rougher than an ordering temperature, and can have the wrong sign where couplings compete.", "A coupling's neighbours are the number of such pairs that an atom of its first site has, on average.", "The remaining notes are on the crystal's structure and ground state.", "r²SCAN puts the magnetic metals Cr, Fe and Co too low in energy beside many of their compounds, so one that has been made can seem unstable, most of all where that element is among its competing phases.", "r²SCAN can give a metal moments that are too large, or that the real one lacks, and can choose the wrong order."], "caution": "Some of these results are doubtful; see the notes after them.", "values": {"curie_temperature_K": 286, "mean_field_temperature_K": 428, "curie_weiss_temperature_K": 428, "model_keeps_the_order": true, "magnon_bandwidth_meV": 253, "spin_wave_stiffness_meV_Å2": 334, "exchange_stiffness_pJ_per_m": 3.0, "mean_spins_with_what_they_induce_μB": {"Cr": 1.78}, "chief_couplings": [{"pair": "Cr–Cr", "distance_Å": 3.15, "neighbours": 2, "J_meV": 24.3}, {"pair": "Cr–Cr", "distance_Å": 4.46, "neighbours": 4, "J_meV": 14.9}, {"pair": "Cr–Cr", "distance_Å": 6.07, "neighbours": 2, "J_meV": 11.7}, {"pair": "Cr–Cr", "distance_Å": 6.3, "neighbours": 4, "J_meV": -5.9}, {"pair": "Cr–Cr", "distance_Å": 6.3, "neighbours": 2, "J_meV": 0.8}, {"pair": "Cr–Cr", "distance_Å": 6.84, "neighbours": 4, "J_meV": -1.4}, {"pair": "Cr–Cr", "distance_Å": 8.75, "neighbours": 4, "J_meV": 1.5}, {"pair": "Cr–Cr", "distance_Å": 8.75, "neighbours": 8, "J_meV": -0.7}]}, "structure": {"cell": {"a": 6.07, "b": 3.147, "c": 8.341}, "sites": [["Mo", "2a", 0, 0, 0], ["Mo", "4c", 0.254, 0, 0.2899], ["Cr", "2b", 0.5, 0, 0.0044], ["B", "2a", 0, 0, 0.7053], ["B", "2b", 0.5, 0, 0.7014], ["B", "4c", 0.2577, 0, 0.5803]], "relaxed_in": "r²SCAN", "starting_structure": "a calculated one, made by putting other elements into a structure from the Materials Project or the Crystallography Open Database and relaxing it with the learned potential PET-OMat"}, "ground_state": {"method": "r²SCAN", "program": "dft", "energy_above_hull_meV_per_atom": 27, "magnetic_order": "ferromagnetic"}, "notes_on_the_results": {"notes": ["In this calculation it is a metal.", "All of one atom's couplings add up to: Cr +111 meV. The model fades them out between 12 and 24 Å, and each sum is of the faded ones, though the chief couplings are given whole.", "In the model this order is stable against every small turn, so no spiral, canting or other order lies lower.", "Couplings that oppose this order cancel 33% of those that favour it. The Monte Carlo's figure is sensitive to errors in that share.", "The magnons are from linear spin-wave theory without anisotropy. Their stiffness is the geometric mean of three principal values that run from 180 to 560 meV Å². The higher magnons would be broadened by the electrons' spin flips.", "The response is on a k-mesh of 1,152 points, with a smearing of 0.1 eV.", "A metal's distant couplings converge slowly. In our test on 142 metals of up to 16 atoms, by the force theorem, a k-mesh 1.5 times as fine, with the couplings faded out by 36 Å, changed the mean-field temperature by a median 1%. It changed those stiffnesses and magnon speeds that we would give as values by a median 3%, and one in ten by over 14%, and it reversed the order's stability against small turns in 9 of the metals.", "The remaining notes are on the crystal's structure and ground state.", "Another structure of this formula, one from OQMD in space group Imm2, lies 15 meV per atom below the crystal."]}, "run_times": {"this_property": ["r²SCAN single point (8 atoms, 240 k-points, spin-polarised, light settings): 21 s on 4 vCPUs (Intel Xeon).", "r²SCAN single point with exchange couplings (8 atoms, 1,152 k-points, spin-polarised): 8.2 min on 8 vCPUs (Intel Xeon).", "UppASD, classical Heisenberg Monte Carlo temperature scan with the model's ground state and spin waves (1 spin and 354 couplings per cell, supercells of some thousands of spins): 6.2 min on 2 vCPUs (AMD EPYC).", "Together these used 80 vCPU-minutes."]}}